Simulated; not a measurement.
{"formula": "Zn2Ta2O7", "space_group": "C2/m", "property": "Seebeck coefficient against doping and temperature", "of": {"carriers": "electrons"}, "method": {"name": "Boltzmann equation at a constant relaxation time, on r²SCAN's bands with spin–orbit coupling", "program": "The DFT code and BoltzTraP2 26.3.1", "known_error": "In our only tests with gaps over 1 eV in r²SCAN, on three oxides and TiCoSb, whose gaps reach 2.2 eV, it fell short of all 14 measured coefficients, typically by a third."}, "notes": ["BoltzTraP2 interpolated the bands from 289 k-points that symmetry leaves distinct, and misses further points near the edges by about 1 meV.", "Each mass is that of one parabolic band with as many electrons and the same conductivity or Seebeck coefficient.", "The values without an axis are for grains of all orientations side by side. In so low a symmetry the axes are the conductivity's principal ones, which are found anew at each doping and temperature.", "While one sign of carrier conducts, the coefficient depends on how the relaxation time changes with energy, and not on its length. The second set of values has scattering in proportion to the density of states, which in doped crystals missed measurements by more, nearly always falling short, and sometimes had the wrong sign.", "The highest power factor is sought among the dopings of 10¹⁷ to 10²¹ per cm³ that give the coefficient the carriers' own sign, and leave the Fermi level within 0.5 eV of the gap.", "Doping only moves the Fermi level in the static crystal's bands, which is crude at 10²¹ per cm³. Phonon drag and polarons are left out, and whether the crystal can be so doped or so heated isn't calculated.", "The remaining notes are on the crystal's structure and ground state.", "In a wide-gap oxide of Ti, V, Nb, Ta, Mo or W, the gap in r²SCAN is typically 0 to 15% below the measured edge of absorption, by our tests."], "caution": "The crystal's structure or ground state is in some doubt; see the notes after the results.", "values": {"net_doping_per_cm3": [1e+18, 1e+19, 1e+20, 1e+21], "seebeck_coefficient_microvolt_per_K": {"300 K": [-545, -348, -164, -46], "600 K": [-637, -440, -247, -88], "900 K": [-692, -494, -298, -122]}, "seebeck_coefficient_with_scattering_by_density_of_states_microvolt_per_K": {"300 K": [-490, -295, -119, -13], "600 K": [-579, -381, -190, -30], "900 K": [-630, -432, -236, -56]}, "seebeck_coefficient_by_axis_microvolt_per_K": {"best conducting": {"300 K": [-544, -347, -164, -46], "600 K": [-636, -438, -246, -87], "900 K": [-690, -492, -296, -119]}, "second": {"300 K": [-546, -349, -165, -46], "600 K": [-639, -441, -248, -92], "900 K": [-696, -497, -302, -128]}, "third": {"300 K": [-546, -349, -166, -46], "600 K": [-638, -440, -247, -84], "900 K": [-690, -492, -296, -117]}}, "conductivity_over_relaxation_time_1e18_per_ohm_m_s": {"300 K": [0.02, 0.2, 2.0, 16], "600 K": [0.018, 0.18, 1.8, 14], "900 K": [0.015, 0.15, 1.4, 11]}, "conductivity_over_relaxation_time_by_axis_1e18_per_ohm_m_s": {"best conducting": {"300 K": [0.031, 0.31, 3.0, 23], "600 K": [0.027, 0.27, 2.6, 20], "900 K": [0.022, 0.22, 2.1, 17]}, "second": {"300 K": [0.022, 0.22, 2.1, 17], "600 K": [0.019, 0.19, 1.9, 15], "900 K": [0.016, 0.16, 1.6, 13]}, "third": {"300 K": [0.0084, 0.084, 0.82, 6.7], "600 K": [0.0075, 0.075, 0.74, 5.8], "900 K": [0.0062, 0.062, 0.6, 4.7]}}, "fermi_level_above_the_conduction_band_bottom_eV": {"300 K": [-0.1, -0.04, 0.04, 0.21], "600 K": [-0.26, -0.14, -0.01, 0.19], "900 K": [-0.44, -0.27, -0.08, 0.15]}, "conductivity_mass_in_electron_masses": {"300 K": [1.4, 1.4, 1.4, 1.8], "600 K": [1.6, 1.6, 1.6, 2.0], "900 K": [1.9, 1.9, 2.0, 2.5]}, "seebeck_mass_in_electron_masses": {"300 K": [1.5, 1.5, 1.5, 1.5], "600 K": [1.5, 1.5, 1.5, 1.6], "900 K": [1.6, 1.6, 1.6, 1.5]}, "highest_power_factor_over_relaxation_time_1e10_W_per_m_K2_s": {"300 K": 5.4, "600 K": 13, "900 K": 19}, "doping_at_that_power_factor_per_cm3": {"300 K": 1e+20, "600 K": 4e+20, "900 K": 5e+20}, "seebeck_coefficient_at_that_power_factor_microvolt_per_K": {"300 K": -138, "600 K": -152, "900 K": -171}, "gap_of_these_bands_eV": 3.91}, "structure": {"cell": {"a": 6.729, "b": 8.5, "c": 5.33, "beta": 104.14}, "sites": [["Zn", "4g", 0, 0.3145, 0], ["Ta", "4i", 0.2495, 0, 0.3977], ["O", "2c", 0, 0, 0.5], ["O", "4i", 0.4523, 0, 0.7273], ["O", "8j", 0.2127, 0.1817, 0.2075]], "relaxed_in": "r²SCAN", "starting_structure": "a calculated one from the Alexandria database"}, "ground_state": {"method": "r²SCAN", "program": "dft", "energy_above_hull_meV_per_atom": 101, "magnetic_order": "none"}, "notes_on_the_results": {"notes": ["The bands have a gap of 3.91 eV, against a gap of 3.93 eV without spin–orbit coupling.", "Within 0.3 eV of their bottom, the conduction bands have minima at the zone-boundary point k = (0, 1, 0) (one valley). Here k is in the reciprocal axes of the conventional cell. Valleys with a barrier of under 15 meV between them count as one.", "The remaining notes are on the crystal's structure and ground state.", "Another structure of this formula, one built by analogy with a form of Zn₂V₂O₇, in space group C2/c, lies 24 meV per atom below the crystal."]}, "run_times": {"this_property": ["r²SCAN+SOC single point with band energies, 2 runs (11 atoms, 75 k-points): 19 s (bands at 89 k-points) and 27 s (bands at 240 k-points) on 16 vCPUs (AMD EPYC).", "BoltzTraP2, band interpolation and Boltzmann transport (11 atoms, 10 bands, 289 irreducible k-points): 5 s on 4 vCPUs (Intel Xeon).", "BoltzTraP2, band interpolation and search for valleys (11 atoms, 10 bands, 289 irreducible k-points): 3 s on 4 vCPUs (Intel Xeon).", "Together these used 13 vCPU-minutes."]}}